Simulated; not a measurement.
{"formula": "KZnAs", "space_group": "P6_3/mmc", "property": "relaxed structure and formation energy", "method": {"name": "r²SCAN+rVV10", "program": "dft", "known_error": "On compounds with a large volume per atom in our tests, it missed measured formation enthalpies by 0.06 eV per atom and volumes by 1.7% on average. Its competing phases and elements may have used any of our builds. Put on one zero, their energies agreed within 0.13 meV per atom in nine of ten, but about one magnetic run in fifty ended in another state."}, "notes": ["A learned potential took the relaxation's first steps, and DFT finished it. No distortion of lower symmetry was looked for, except any that an order of spins or orbitals brings, so the crystal may be unstable against one.", "The hull is built from a list of measured and predicted phases of these elements, in the same method. Most of those were relaxed by a learned potential and then loosely by DFT, which in a few left the potential's cell as it was.", "The formation energy is relative to bcc K, hcp Zn and grey As."], "caution": "Some of these results are doubtful; see the notes after them.", "structure": {"cell": {"a": 4.196, "c": 10.109}, "sites": [["K", "2a", 0, 0, 0], ["Zn", "2c", "1/3", "2/3", 0.25], ["As", "2d", "1/3", "2/3", 0.75]], "relaxed_in": "r²SCAN+rVV10", "before_relaxation": {"source": "a measured one from the Crystallography Open Database", "space_group": "P6_3/mmc", "cell": {"a": 4.23, "c": 10.234}, "sites": [["K", "2a", 0, 0, 0], ["Zn", "2c", "1/3", "2/3", 0.25], ["As", "2d", "1/3", "2/3", 0.75]]}}, "values": {"formation_energy_eV_per_atom": -0.592, "energy_above_hull_meV_per_atom": 0, "cohesive_energy_eV_per_atom": 2.48, "band_gap_eV": 0.88, "gap_is_direct": true, "least_direct_gap_eV": 0.88, "density_g_per_cm3": 3.86, "volume_Å3_per_atom": 25.69, "magnetic_order": "none", "dimensions_of_bonding": 3, "is_polar": false, "nearest_neighbours_Å": {"Zn–As": 2.42, "K–Zn": 3.5}, "neighbours": {"K": "6 Zn at 3.50 Å, 6 As at 3.50 Å and 6 K at 4.20 Å", "Zn": "3 As at 2.42 Å and 6 K at 3.50 Å [ZnAs₃ trigonal plane]", "As": "3 Zn at 2.42 Å and 6 K at 3.50 Å [AsZn₃K₆ tricapped trigonal prism]"}, "lowest_mixture_of_other_formulas": [{"formula": "K2Zn5As4", "space_group": "Cmcm", "share_of_atoms": 0.611, "formation_energy_eV_per_atom": -0.442, "structure_is_from": "the Materials Project"}, {"formula": "K4ZnAs2", "space_group": "R-3m", "share_of_atoms": 0.389, "formation_energy_eV_per_atom": -0.571, "structure_is_from": "the Materials Project"}], "energy_above_that_mixture_meV_per_atom": -100}, "measured": ["Measured at an unlisted temperature: a = 4.230 Å and c = 10.234 Å (Zeitschrift für Naturforschung B 35, 114, 1980; COD 7221178). The relaxed volume is 2.8% smaller.", "Measured: volume 26.43 Å³/atom (diffraction)."], "notes_on_the_results": {"notes": ["Through its 3 As, Zn shares corners with 6 Zn (Zn–As–Zn 120°). That count leaves out K.", "Another structure of this formula, one from the Materials Project in space group P-6m2, lies 10 meV per atom above the crystal.", "The relaxed crystal is itself among the listed phases, one from the Materials Project, and the Materials Project or the COD lists a sample in its space group.", "No moments survive from a start with parallel spins.", "The band gap is direct, at Γ.", "At its size, the gap in r²SCAN+rVV10 is typically 20 to 40% too narrow, by our tests, and can be under half the real one."]}, "run_times": {"relaxation_and_ground_state": ["r²SCAN+rVV10 single point, 3 runs (6 atoms): from 6 s (400 k-points) to 7 s (324 k-points) on 4 vCPUs (AMD EPYC), summing to 20 s.", "r²SCAN+rVV10 relaxation (6 atoms, 147 k-points, 4 steps): 6 s on 4 vCPUs (AMD EPYC).", "r²SCAN+rVV10 single point with band energies, 2 runs (6 atoms, 192 k-points): 4 s (bands at 3 k-points) and 8 s (bands at 104 k-points) on 4 vCPUs (AMD EPYC).", "Together these used 2.5 vCPU-minutes."]}}